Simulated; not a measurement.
{"series": "CH3CCH3*, on the clean faces of conductors", "what_changes": "the face", "about": "These values are gathered from the members' own records, and the series may have further members that aren't given here. A pair of members is compared in the methods that have both. The methods disagree on it if two put it in opposite orders, each by more than any stated margin, and it's otherwise too close to tell if one is within that margin. Signs are counted likewise. A percentage is null where the mean size is within the margin. Agreement between methods doesn't show that they're right.", "quantities": [{"quantity": "the energy of 3 CH4(g) → CH3CCH3* + 3 H2(g), in eV", "methods_and_checks": ["Plane-wave PAW DFT. rev-vdW-DF2 made the structures and vibrations, from starts that learned potentials proposed, and r²SCAN+rVV10, optB88-vdW and RPBE are single points on those structures. optB88-vdW is close kin to rev-vdW-DF2, so their agreement shows little, and RPBE has no dispersion, so it binds large fragments too weakly. A star marks what is adsorbed. Each fragment is alone in its cell on a clean face, where a film that grows is crowded and rough. Energies are electronic, with no zero-point energy unless they say so. Against 9 binding energies of H, O and small molecules on Ru, Rh and Ir, derived from measurements, the mean absolute error was 0.33 eV (29% of the mean size) in rev-vdW-DF2, 0.49 (43%) in r²SCAN+rVV10, 0.33 (29%) in optB88-vdW and 0.29 (25%) in RPBE. In rev-vdW-DF2, all of them were too strong. RPBE's error is mostly that of NH₃ and two alkanes, which it binds too weakly or not at all. In rev-vdW-DF2, 7 differences between them of over 0.2 eV (0.61 on average) were 25% off, and 100% had the right sign. So rev-vdW-DF2 missed our pass mark (0.2 eV and 25%, with differences under 50% off and 85% right in sign). Trends between faces are barely tested. No measured case had a halogen, a precursor or a large ligand, or was on Mo or a compound."], "members": [{"member": "Al₃Ti(110)", "rev-vdW-DF2": 2.35, "r²SCAN+rVV10": 2.69, "optB88-vdW": 2.26, "RPBE": 3.24}, {"member": "C49-TiSi₂(021)", "rev-vdW-DF2": 2.11, "r²SCAN+rVV10": 2.36, "optB88-vdW": 2.08, "RPBE": 3.2}, {"member": "C54-TiSi₂(111)", "rev-vdW-DF2": 2.28, "r²SCAN+rVV10": 2.56, "optB88-vdW": 2.26, "RPBE": 3.32}, {"member": "C54-TiSi₂(131)", "rev-vdW-DF2": 1.6, "r²SCAN+rVV10": 1.81, "optB88-vdW": 1.64, "RPBE": 2.87}, {"member": "CoSi(100)", "rev-vdW-DF2": 1.82, "r²SCAN+rVV10": 1.93, "optB88-vdW": 1.86, "RPBE": 2.97}, {"member": "NiAl(100)", "rev-vdW-DF2": 1.55, "r²SCAN+rVV10": 1.82, "optB88-vdW": 1.47, "RPBE": 2.47}, {"member": "NiSi₂(111)", "rev-vdW-DF2": 2.34, "r²SCAN+rVV10": 2.59, "optB88-vdW": 2.31, "RPBE": 3.39}, {"member": "Ni₂Al₃(10-11)", "rev-vdW-DF2": 1.6, "r²SCAN+rVV10": 1.9, "optB88-vdW": 1.53, "RPBE": 2.42}, {"member": "TiN(100)", "rev-vdW-DF2": 2.95, "r²SCAN+rVV10": 3.16, "optB88-vdW": 2.94, "RPBE": 4.22}, {"member": "W(110)", "rev-vdW-DF2": 1.5, "r²SCAN+rVV10": 1.48, "optB88-vdW": 1.66, "RPBE": 2.79}, {"member": "tetragonal MoSi₂(110)", "rev-vdW-DF2": 1.8, "r²SCAN+rVV10": 1.99, "optB88-vdW": 1.83, "RPBE": 3.06}, {"member": "tetragonal WSi₂(112)", "rev-vdW-DF2": 1.83, "r²SCAN+rVV10": 2.03, "optB88-vdW": 1.81, "RPBE": 2.86}, {"member": "γ-TiAl(110)", "rev-vdW-DF2": 2.52, "r²SCAN+rVV10": 2.89, "optB88-vdW": 2.43, "RPBE": 3.44}, {"member": "η₂-CuAl(001)", "rev-vdW-DF2": 2.07, "r²SCAN+rVV10": 2.51, "optB88-vdW": 1.94, "RPBE": 2.98}, {"member": "θ-CuAl₂(101)", "rev-vdW-DF2": 2.4, "r²SCAN+rVV10": 2.6, "optB88-vdW": 2.35, "RPBE": 3.34}], "agreement": {"margin": 0.05, "all methods but RPBE": {"on_each_member's_sign": {"agree": 15, "disagree": 0}, "on_each_pair's_order": {"agree": 87, "disagree": 5, "too_close_to_tell": 13}}, "all methods": {"on_each_member's_sign": {"agree": 15, "disagree": 0}, "on_each_pair's_order": {"agree": 82, "disagree": 9, "too_close_to_tell": 14}}, "r²SCAN+rVV10 against rev-vdW-DF2": {"on_each_member's_sign": {"agree": 15, "disagree": 0}, "on_each_pair's_order": {"agree": 90, "disagree": 0, "too_close_to_tell": 15}, "mean_difference": 0.24, "mean_absolute_difference_as_percent_of_the_mean_size": 11.8, "mean_absolute_difference_in_changes_between_members_as_percent_of_their_mean_size": 24.5}, "optB88-vdW against rev-vdW-DF2": {"on_each_member's_sign": {"agree": 15, "disagree": 0}, "on_each_pair's_order": {"agree": 90, "disagree": 1, "too_close_to_tell": 14}, "mean_difference": -0.0233, "mean_absolute_difference_as_percent_of_the_mean_size": 2.9, "mean_absolute_difference_in_changes_between_members_as_percent_of_their_mean_size": 16.1}, "RPBE against rev-vdW-DF2": {"on_each_member's_sign": {"agree": 15, "disagree": 0}, "on_each_pair's_order": {"agree": 86, "disagree": 3, "too_close_to_tell": 16}, "mean_difference": 1.06, "mean_absolute_difference_as_percent_of_the_mean_size": 51.6, "mean_absolute_difference_in_changes_between_members_as_percent_of_their_mean_size": 37.8}}}]}